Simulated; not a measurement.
{"film": "amorphous Ga–Zn oxide (Ga:Zn = 2:1)", "defect": "one added H", "method": "Plane-wave PAW DFT in VASP 6.6.1, with the potentials In_d, Ga_d_GW, Zn, O and H, at 450 eV, in a periodic amorphous cell of about 72 metal atoms, made self-consistent at the one k-point (¼, ¼, ¼). Each run begins with a rough one in PBEsol, which in a charged cell gives a BRMIX warning, as it starts from neutral atoms. Every run is a single point at a structure that r²SCAN relaxed in our DFT code, in a cell that a learned potential had quenched. A defect's structure is a minimum from a search about one site. It needn't be the lowest there, nor its charge the stable one. The cell has one defect for about 100 O, and a uniform background cancels any charge. Its O are matched to the perfect film's by the least movement, which also names any vacant site, and a distance from the defect is from the nearest of that site and its H. r²SCAN and LAK are meta-GGAs, and HSE06 is a screened hybrid. A shift is a core electron's binding energy, as XPS sees it, less its element's mean in the perfect cell. An initial-state shift has no hole, and is that of the depth of r²SCAN's 1s level, for the metals too. A shift with the hole comes from the cost in total energy of taking an electron from one atom's O 1s, In 3d, Ga 2p or Zn 2p shell and out of the cell, while the valence electrons relax, without spin, and the atoms and the other core electrons are held. That cost less the 1s level's depth is set against its mean over eight O, or two atoms of that metal, drawn at random from the perfect cell, and the difference is added to the initial-state shift. A defect's cell is aligned with the perfect one on the levels of the half of the atoms that lie furthest from the defect. The atoms described are any hydroxyl's O, the nearest metal to any H on metal and, where electrons are trapped, the nearby metal or pair of metals whose spheres gain most s electrons in r²SCAN. Beside an H, those must also match the metals that hold the electrons in our DFT code. If that leaves no O or no metal, the most changed one is added, which is that within 4 Å whose 1s level the defect moves most, up or down. In, Ga and Zn count as bonded to O within 2.65, 2.35 and 2.5 Å, and to H within 2.45, 2.2 and 2.25, and H to O within 1.3.", "film's_making": "The film is modelled by 8 cubic, periodic and stoichiometric cells of 168 atoms, with no surface and no hydrogen of their own. A learned potential cooled each from a melt, at 10 K/ps from 1,900 to 700 K, at no pressure. r²SCAN relaxed the cells to zero pressure, though a cube keeps a shear stress of about 1 GPa, and aged them: it put a vacancy (neutral, and +2) or a proton at each O, or a hydride beside each metal atom, relaxed, undid that and relaxed again, and kept any form that was over 0.04 eV lower with no O–O or metal–metal bond. A wider search can still find lower ones. A sputtered or ALD film isn't made so, and its structure may differ.", "known_errors": "An initial-state shift can have the wrong sign beside a defect: in our first 450 or so defects, r²SCAN's hole added 0.4 to 1.0 eV at a hydroxyl, and took 0.3 to 1.0 eV from a metal with trapped electrons, 0.2 ± 0.1 from a hydride's metal and 0.1 ± 0.2 from an O beside a vacancy. Beside a charged defect that was alone, with no free carriers, the shifts would be roughly 0.2 eV higher for each positive charge and lower for each negative one, which can be 100% of them, and that isn't added. The few drawn atoms leave the zero of the shifts with a hole unsure by about 0.04 eV, or 8% of a shift of 0.5 eV. In five defects' cells, a cutoff of 600 eV or four k-points moved r²SCAN's shifts by at most 0.01 eV, or 2% of their mean size. Between gases, such shifts were within about 5% of those of PySCF with all electrons, though each metal had only two or three gases. No larger cell was tried, and no second code has repeated a film.", "lab_check": "Against hydroxyls' measured O 1s shifts in eight crystalline hydroxides and oxyhydroxides, r²SCAN's were 14% (0.16 eV) off on average, mostly too small, which passes our bar of 25%. LAK's and HSE06's were 12% off. In amorphous InGaZnO₄, ZnGa₂O₄ and ZnAl₂O₄, seven separations of O 1s from a metal's line, less the same in that metal's own oxide, were 92% (0.23 eV) off in r²SCAN, which misses that bar, though the sources themselves scatter by 0.1 to 0.3 eV. The shifts of metal–metal bonds in GaSe and InSe had the right sign and were 33% too small, but are too few for a test. No shift at a vacancy or a hydride was checked.", "series": "XPS shifts: added H atoms in amorphous Ga–Zn oxide (Ga:Zn = 2:1)", "cell": {"name": "cell 6, site 108", "atoms_with_no_defect": "Ga48 Zn24 O96", "side_Å": 12.84, "film's_density_g/cm³": 5.08}, "charge": "−1", "hydrogen_is": "H on metal", "atoms_within_4_Å_of_the_defect_or_described_below,_by_their_numbers_in_this_cell,_xyz_in_Å": "H 168: 0.00 0.00 0.00; Ga 9: -0.91 0.64 -1.21; Zn 71: 1.68 -0.70 0.05; O 139: 0.29 0.37 -2.68; O 152: -1.16 2.42 -0.84; O 108: -2.45 -0.25 -1.62; O 92: 1.49 -2.57 -0.06; Zn 54: -0.19 -2.87 0.78; O 157: 2.73 0.33 -1.14; O 95: 2.36 -0.47 1.84; O 140: -2.62 -0.47 1.48; O 156: -1.58 -2.61 -0.53; O 81: -0.16 1.23 2.90; Ga 34: -3.03 -1.44 -0.11; Ga 6: 1.97 1.26 -2.47; Ga 44: 1.53 0.52 3.10; O 127: -0.72 -2.30 2.58; O 136: 1.04 3.42 0.94; Ga 27: -0.23 2.97 2.19; Zn 49: 0.39 3.58 -0.96; Ga 1: -2.03 -1.09 3.15; Zn 70: -3.01 1.36 2.22", "about_this_form": ["This form came from a search for H on metal, which usually isn't the lowest at this charge: in r²SCAN a hydroxyl beside a metal–metal bond is often lower."], "atoms": [{"line": "O 1s of atom 156", "is": "the most changed O within 4 Å", "neighbours_(and_how_many_O_each_metal_has)": "Ga at 1.81 Å (4 O), Ga at 1.91 Å (5 O), Zn at 1.93 Å (4 O)", "from_the_defect_Å": 3.1, "in_the_perfect_film": "Ga at 1.82 Å (4 O), Ga at 1.85 Å (4 O), Zn at 2.00 Å (4 O)", "moved_from_there_Å": 0.21, "initial-state_shift_in_r²SCAN_eV": -0.39, "of_which_the_change_from_the_perfect_film_eV": -0.64, "shift_with_the_hole_eV": {"r²SCAN": -0.38, "LAK": -0.39, "HSE06": -0.4}}, {"line": "Ga 2p of atom 9", "is": "the nearest metal to an H on metal", "neighbours": "O at 1.83, 1.84 and 1.91 Å; H at 1.64 Å; nearest metal Zn at 3.16 Å", "from_the_defect_Å": 1.64, "in_the_perfect_film": "O at 1.82, 1.83, 1.90 and 1.93 Å; nearest metal Ga at 3.01 Å", "moved_from_there_Å": 1.28, "initial-state_shift_in_r²SCAN_eV": -0.22, "of_which_the_change_from_the_perfect_film_eV": -0.24, "shift_with_the_hole_eV": {"r²SCAN": -0.44, "LAK": -0.46, "HSE06": -0.45}}], "other_atoms_within_4_Å": {"columns": "the atom (and its neighbours), its distance from the defect in Å, its initial-state shift in r²SCAN, and the change in that from the perfect film, in eV", "rows": ["Zn 71 (3 O and 1 H, was 3 O) 1.82 -0.38 -0.23", "O 139 (Ga3) 2.72 0.17 -0.46", "O 152 (GaZn2) 2.81 -0.57 -0.22", "O 108 (Ga2Zn) 2.95 -0.55 -0.11", "O 92 (Zn3) 2.96 -1.16 -0.21", "Zn 54 (4 O) 2.98 -0.47 -0.26", "O 157 (GaZn2) 2.98 -0.65 -0.23", "O 95 (Ga2Zn) 3.03 -0.74 -0.23", "O 140 (Ga2Zn) 3.05 -0.35 -0.15", "O 81 (Ga2Zn) 3.15 -0.08 -0.03", "Ga 34 (5 O, was 4 O) 3.35 -0.37 -0.28", "Ga 6 (4 O) 3.40 -0.44 -0.18", "Ga 44 (4 O) 3.50 -0.55 -0.08", "O 127 (Ga2Zn) 3.53 -0.04 -0.03", "O 136 (Ga2Zn) 3.69 0.09 -0.01", "Ga 27 (4 O) 3.70 0.01 0.03", "Zn 49 (4 O) 3.73 -0.32 -0.08", "Ga 1 (5 O) 3.90 0.13 0.05", "Zn 70 (4 O) 3.97 -0.19 -0.03"]}, "initial-state_shifts_in_r²SCAN_of_the_cell's_96_O": {"mean_change_from_the_perfect_film_of_the_11_within_4_Å_eV": -0.21, "greatest_eV": {"here": 0.73, "at_the_same_sites_in_the_perfect_film": 0.83}, "number_over_+0.8_eV": {"here": 0, "at_the_same_sites_in_the_perfect_film": 2}}, "rough_addition_to_the_shifts_beside_the_defect_if_it_were_alone,_with_no_background_or_free_carriers,_as_a_point_charge_in_the_film's_calculated_static_permittivity_eV": -0.25, "mean_seconds_for_one_hole_on_16_vCPUs,_with_the_last_two_starting_from_r²SCAN's_orbitals": {"the start in PBEsol": 283, "r²SCAN": 353, "LAK": 410, "HSE06": 3358}, "run_times": ["r²SCAN ground state, with core levels and field gradients, in VASP, 2 runs (168 to 169 atoms): 411 to 641 s each on 16 vCPUs (AMD EPYC, Intel Xeon).", "single points with a core hole in r²SCAN, then LAK, then HSE06, in VASP, 2 runs (169 atoms): 3,834 to 4,981 s each on 16 vCPUs (Intel Xeon).", "LAK ground state, with core levels and field gradients, in VASP (169 atoms): 613 s on 16 vCPUs (AMD EPYC).", "HSE06 ground state, with core levels and field gradients, in VASP (169 atoms): 2,940 s on 16 vCPUs (Intel Xeon)."]}